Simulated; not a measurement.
{"formula": "Ni3GeSe2S2", "space_group": "C2", "property": "a calculation that gave no result", "of": {"calculation": "a switching path"}, "method": {"name": "a switching path, for the crystal as relaxed in r²SCAN", "program": "The DFT code for the ground state"}, "notes": ["The remaining notes are on the crystal's structure and ground state.", "r²SCAN's large moments can open a gap in a chalcogenide or pnictide of Fe, Co or Ni that is really a metal, as FeSe is, though a real gap may also be over twice as wide.", "r²SCAN can choose the wrong magnetic order, or give one to a crystal that really has none."], "structure": {"cell": {"a": 11.891, "b": 5.171, "c": 5.372, "beta": 115.61}, "sites": [["Ni", "2a", 0, 0, 0], ["Ni", "4c", 0.2483, 0.4447, 0.2158], ["Ge", "2b", 0, 0.4591, 0.5], ["Se", "4c", 0.1311, 0.7249, 0.3631], ["S", "4c", 0.1257, 0.2086, 0.8657]], "relaxed_in": "r²SCAN", "starting_structure": "a calculated one from the Open Quantum Materials Database"}, "ground_state": {"method": "r²SCAN", "program": "dft", "energy_above_hull_meV_per_atom": 84, "magnetic_order": "antiferromagnetic"}, "notes_on_the_results": {"notes": ["The polarisation would be the change from a reference, a non-polar structure halfway to the reversed crystal, and each one that DFT was given couldn't be relaxed, or changed too far as it relaxed. The search found only far references, which take a large shear, or a shift of over 1.2 Å for some atom or 0.56 Å as a root mean square. A real crystal may well not switch by so long a route. Of six far references that were found, DFT was given only the one that a learned potential, PET-OMat, chose after relaxing each itself. No value here is the potential's. In r²SCAN the crystal's own gap is only 0.08 eV, under our limit of 0.15 eV, below which a Berry phase may not be converged."]}, "run_times": {"this_calculation": ["The learned potential PET-OMat, screening of polarisation-switching paths (16 atoms, 6 paths): 36 s on 4 vCPUs (AMD EPYC).", "r²SCAN relaxation, 3 runs (16 atoms): from 51 s (140 k-points, 7 steps) to 68 s (80 k-points, spin-polarised, 23 steps) on 16 vCPUs, summing to 3.0 min.", "r²SCAN single point (16 atoms, 300 k-points): 27 s on 16 vCPUs (AMD EPYC).", "Together these used 57 vCPU-minutes."]}}